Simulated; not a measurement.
{"formula": "Pd2VO6", "space_group": "P4_2/mnm", "property": "altermagnetism and spin splitting", "method": {"name": "r²SCAN", "program": "dft", "known_error": "Its classing of a given order agreed with a second analysis for all 137 antiferromagnets in our tests, so it is as sure as the calculated order and structure."}, "notes": ["In the calculated order, spins are opposed in half of the V–V pairs at 4.52 Å and in half at 5.56 Å. The real crystal's pattern can be another.", "The remaining notes are on the crystal's structure and ground state.", "r²SCAN can choose the wrong magnetic order, or give one to a crystal that really has none."], "caution": "The crystal's structure or ground state is in some doubt; see the notes after the results.", "values": {"is_altermagnet": false, "largest_spin_moment_within_a_sphere_μB": 0.57, "best_other_order_less_best_altermagnet_meV_per_magnetic_atom": -21}, "structure": {"cell": {"a": 4.522, "c": 9.105}, "sites": [["Pd", "4e", 0, 0, 0.3327], ["V", "2a", 0, 0, 0], ["O", "4f", 0.2994, 0.2994, 0], ["O", "8j", 0.3108, 0.3108, 0.3409]], "relaxed_in": "r²SCAN", "starting_structure": "a calculated one from the Alexandria database"}, "ground_state": {"method": "r²SCAN", "program": "dft", "energy_above_hull_meV_per_atom": 48, "magnetic_order": "antiferromagnetic"}, "notes_on_the_results": {"notes": ["It isn't an altermagnet, since a translation takes one spin's atoms to the other's, which makes the two spins' bands the same at every k-point. Of the orders that were searched, the best altermagnet lies 21 meV per V higher. That compares the best order of each sort on the structure and k-points of the search's rougher runs, and so leaves out what each gains by relaxing.", "The remaining notes are on the crystal's structure and ground state.", "Without a U, the gap in r²SCAN of a compound with moments on an open d shell can be several times too narrow."]}}